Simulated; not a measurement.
{"formula": "Tl2YBiSe4", "space_group": "P2/m", "property": "Bader charges", "method": {"name": "r²SCAN+rVV10, with Bader's analysis of the density", "program": "our DFT code", "known_error": "In our tests on over 100 crystals, our DFT code's and VASP's mean charges of an element differed by 0.01 e in the median, and by about 0.3 e at most, in perchlorates, where our DFT code's match a calculation with all the electrons."}, "notes": ["Sites are numbered by element in the order of the structure's list, and are given only where an element's atoms differ by 0.05 e or more.", "A Bader charge is not an oxidation state: in a salt it's usually smaller, and in an alloy it also counts how the atoms share the space.", "Our own script averages the atoms' charges, and gives any maximum of the density on a bond between two like atoms of a non-metal or metalloid to those atoms.", "The values leave out spin–orbit coupling.", "The remaining notes are on the crystal's structure and ground state.", "The ground state's two gaps alone don't show whether spin–orbit coupling has inverted the bands.", "Without spin–orbit coupling, the gap in r²SCAN+rVV10 of a compound of Pb, Bi or Po can be far wider than the real one, as it is in PbTe and Bi₂Te₃.", "With spin–orbit coupling a gap in r²SCAN+rVV10 is usually too narrow, unless the bands are inverted, so it needn't be nearer the real one than the gap without."], "values": {"mean_charges_e": {"Tl": 0.56, "Y": 1.95, "Bi": 1.17, "Se": -1.06}, "charges_of_unlike_sites_e": {"Se1": -1.13, "Se2": -0.99}, "mean_basin_volumes_Å3": {"Tl": 30.5, "Y": 15.5, "Bi": 23.6, "Se": 33.1}}, "structure": {"cell": {"a": 7.294, "b": 4.188, "c": 7.992, "beta": 107.56}, "sites": [["Tl", "1a", 0, 0, 0], ["Tl", "1e", 0.5, 0.5, 0], ["Y", "1f", 0, 0.5, 0.5], ["Bi", "1g", 0.5, 0, 0.5], ["Se", "2m", 0.23, 0, 0.7089], ["Se", "2n", 0.2551, 0.5, 0.2863]], "relaxed_in": "r²SCAN+rVV10", "starting_structure": "a calculated one from the Alexandria database"}, "ground_state": {"method": "r²SCAN+rVV10", "program": "our DFT code", "energy_above_hull_meV_per_atom": 3, "magnetic_order": "none"}, "run_times": {"this_property": ["Our DFT code, r²SCAN+rVV10 single point with Bader charges (8 atoms, 168 k-points): 40 s on 4 vCPUs (Intel Xeon)."]}}